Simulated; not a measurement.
{"formula": "GdYW2Si2C", "space_group": "Cm", "property": "plasma frequency and Fermi velocity", "method": {"name": "r²SCAN", "program": "The DFT code and BoltzTraP2 26.3.1", "known_error": "In our tests on 28 metals, its plasma frequencies missed the measured ones by 13% in the median and were mostly too high, most of all in the magnets Fe and FeSn, at 1.7 and 2.6 times the measured."}, "notes": ["BoltzTraP2 interpolated the bands from 1638 irreducible k-points. The sums over the Fermi surface are at 300 K, without spin–orbit coupling. The plasma frequency is Drude's, unscreened. All electrons are taken to have one mean free path λ, which isn't calculated. Correlations that make electrons heavier are left out.", "These are the figures of the magnetic order that is given, and can change much with that order.", "The remaining notes are on the crystal's structure and ground state.", "r²SCAN can choose the wrong magnetic order in a metal."], "caution": "The crystal's structure or ground state is in some doubt; see the notes after the results.", "values": {"plasma_frequency_eV": 2.37, "rms_fermi_velocity_1e5_m_per_s": 3.73, "resistivity_times_mean_free_path_1e-16_ohm_m2": 37.3, "lowest_plasma_frequency_eV": 2.26, "highest_plasma_frequency_eV": 2.49, "resistivity_times_mean_free_path_along_best_axis_1e-16_ohm_m2": 32.7, "resistivity_times_mean_free_path_along_worst_axis_1e-16_ohm_m2": 42.4}, "structure": {"cell": {"a": 11.053, "b": 3.855, "c": 7.144, "beta": 125.43}, "sites": [["Gd", "2a", 0, 0, 0], ["Y", "2a", 0.1511, 0, 0.5958], ["W", "2a", 0.3686, 0, 0.2164], ["W", "2a", 0.7834, 0, 0.3816], ["Si", "2a", 0.4431, 0, 0.6337], ["Si", "2a", 0.7082, 0, 0.963], ["C", "2a", 0.5764, 0, 0.3005]], "relaxed_in": "r²SCAN", "starting_structure": "a calculated one from the Open Quantum Materials Database"}, "ground_state": {"method": "r²SCAN", "program": "dft", "energy_above_hull_meV_per_atom": 0, "magnetic_order": "antiferromagnetic", "kind_of_order_is_decided_in_this_method": false}, "notes_on_the_results": {"notes": ["The plasma frequency is 2.49 eV at 14° from a, 2.37 at 14° from the normal to the ab plane and 2.26 along b, with a root mean square of 2.37. On their own k-mesh, these sums have 0.27 states per eV and atom at the Fermi level.", "The resistivity times λ is 32.7 × 10⁻¹⁶ Ω m² at 14° from a, 38.1 at 14° from the normal to the ab plane and 42.4 along b, with a harmonic mean of 37.3.", "The remaining notes are on the crystal's structure and ground state.", "The magnetic order is undecided, since the lowest states are too close to rank with confidence."]}, "run_times": {"this_property": ["r²SCAN single point with band energies, 9 runs (14 atoms, 378 k-points, spin-polarised): from 91 s (bands at 84 k-points) to 2.8 min (bands at 546 k-points) on 16 vCPUs (Intel Xeon), summing to 19 min.", "BoltzTraP2, band interpolation and Boltzmann transport, 4 runs (14 atoms, 10 bands): from 3 s (84 irreducible k-points) to 22 s (1,638 irreducible k-points) on 4 vCPUs (AMD EPYC), summing to 37 s.", "Together these used 5.1 vCPU-hours."]}}